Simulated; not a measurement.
{"formula": "Li2O", "space_group": "Fm-3m", "property": "an insulator's quasiparticle gap, as photoemission measures it", "method": {"name": "G₀W₀, starting from the crystal as relaxed in r²SCAN", "program": "dft", "settings": {"start": "HSE06"}, "as_run": ["G₀W₀ from HSE06, by the DFT code, on the structure that r²SCAN relaxed in the DFT code, with the screening's full dependence on frequency and without spin–orbit coupling or phonons."], "by_quantity": ["band gap, least direct gap: G₀W₀ from HSE06"], "in_general": "One step of many-body perturbation theory corrects a starting functional's band edges for screened exchange and correlation. Excitons, phonons and spin–orbit coupling, which usually lower absorption edges, are left out. Started from r²SCAN it averaged 0.1 eV above 24 simple solids' measured gaps, and started from HSE06 0.3, scattering by 0.2. From r²SCAN, shallow filled d levels left gaps too narrow, by 1.4 eV in CuCl and 0.5 in ZnO, probably partly because our basis is incomplete. The DFT code calculates the quasiparticle levels. Our own scripts extrapolate them in plane waves and k-points, interpolate the corrections onto the crystal's denser bands, and for heavy atoms may estimate spin–orbit coupling from its effect in r²SCAN."}, "notes": ["G₀W₀ from HSE06, by the DFT code, on the structure that r²SCAN relaxed in the DFT code, with the screening's full dependence on frequency and without spin–orbit coupling or phonons."], "structure": {"cell": {"a": 4.573}, "sites": [["Li", "8c", 0.25, 0.25, 0.25], ["O", "4a", 0, 0, 0]], "relaxed_in": "r²SCAN", "starting_structure": "a measured one from the Crystallography Open Database"}, "values": {"band_gap_by_G₀W₀_from_HSE06_in_eV": 8.64, "least_direct_gap_by_G₀W₀_from_HSE06_in_eV": 9.17, "excess_of_the_least_direct_gap_over_the_band_gap_by_G₀W₀_from_HSE06_in_eV": 0.53}, "notes_on_the_results": {"notes": ["Band gap by G₀W₀: 8.64 eV, indirect, from Γ to X. The least direct gap is 9.17 eV, at Γ.", "In HSE06, G₀W₀'s two edge states lie 6.65 eV apart. With bare exact exchange in place of HSE06's exchange and correlation they would lie 15.0 eV apart, so screening takes back 6.4 eV. The quasiparticles' weights Z are 0.81 at the top and 0.87 at the bottom.", "Convergence: 512 k-points, with the screening and the empty bands cut off at 100 eV, give an unconverged 7.91 eV. Extrapolating the mesh, from 128 and 512 points, changes that by −0.01 eV. Extrapolating the basis, by runs with harder PAW files and cutoffs of up to 600 eV on a coarser mesh, from r²SCAN, changes it by +0.74 eV. The numerical error is about ±0.07 eV, mostly from the basis."], "on_the_method": {"caveats": ["The numerical error is about ±0.07 eV, mostly from the basis."], "uncertainty_of_the_calculation": {"band gap": "0.07 eV"}}}, "run_times": {"this_calculation": ["G₀W₀@HSE06 quasiparticle energies with their ground state, 2 runs (3 atoms, 60 bands, 100 eV screening cutoff): 28 s (128 k-points) and 2.2 min (8×8×8 k-mesh) on 4 vCPUs (Intel Xeon).", "G₀W₀@r²SCAN quasiparticle energies with their ground state, 4 runs (3 atoms, 16 k-points): from 3 s (60 bands, 100 eV screening cutoff) to 60 s (804 bands, 600 eV screening cutoff) on 4 vCPUs (Intel Xeon), summing to 88 s.", "r²SCAN single point with band energies (3 atoms, 7×7×7 k-mesh, bands at 25 k-points): 2 s on 4 vCPUs (Intel Xeon).", "Together these used 17 vCPU-minutes."]}}